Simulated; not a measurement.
{"formula": "RbCeSnSe3", "space_group": "P2_1/m", "property": "effective masses", "method": {"name": "r²SCAN+rVV10 without spin–orbit coupling or phonons, as the bare bands' conductivity masses, averaged over each edge's carriers at 300 K", "program": "The DFT code and BoltzTraP2 26.3.1", "known_error": "We have no test on magnets or on bands as narrow as its holes', whose masses depend strongly on the functional, and whose real carriers often hop as small polarons."}, "notes": ["A carrier's mass is the harmonic mean over directions.", "The distance to the next band is the least at one k-point, among the states within 0.1 eV of the edge.", "A density-of-states mass is that of one band with both spins which would hold as many carriers.", "Spin–orbit coupling on its heavy atoms can change the masses markedly.", "The moments are held in their order, which a real crystal may have lost at 300 K. Another order, even of nearly the same energy, can halve or double a heavy mass.", "Values are capped at 50 mₑ. A heavier mass is only rough, and the interpolation's noise can make it far too light.", "Coordinates of k are in the reciprocal axes of the conventional cell.", "The remaining notes are on the crystal's structure and ground state.", "r²SCAN leaves the 4f electron of trivalent Ce at the Fermi level, which can make an insulator a metal. A partly filled 4f shell has several states in r²SCAN, and a calculation can end in one that is up to 0.1 eV per atom above the lowest.", "Beside the open 4f shell of trivalent Ce, Eu or Yb, the gap in r²SCAN+rVV10 usually opens at the 4f levels, and was 4 to 8 times too narrow in our tests on five oxides.", "r²SCAN+rVV10 can choose the wrong magnetic order, or give one to a crystal that really has none."], "caution": "Some of these results are doubtful; see the notes after them.", "values": {"electron_mass_mₑ": 0.43, "electron_masses_by_direction_mₑ": {"along b": 0.17, "along a": 1.1, "normal to the ab plane": 3.4}, "electron_density_of_states_mass_mₑ": 0.56, "effective_density_of_conduction_states_at_300_K_per_cm3": 1.1e+19, "conduction_bottom_at": "Γ", "distance_to_the_next_conduction_band_of_its_spin_eV": 0.5, "distance_to_the_conduction_bottom_of_the_other_spin_eV": 0.03, "hole_mass_mₑ": "over 50", "hole_masses_by_direction_mₑ": {"along b": 22, "along [101]": "over 50", "at 15° from [10−1]": "over 50"}, "hole_density_of_states_mass_mₑ": 18, "effective_density_of_valence_states_at_300_K_per_cm3": 1.9e+21, "valence_top_at": "near k = (0.5, 0.42, −0.5)", "distance_to_the_next_valence_band_of_its_spin_eV": 0.0, "distance_to_the_valence_top_of_the_other_spin_eV": 0.82}, "structure": {"cell": {"a": 8.817, "b": 4.269, "c": 11.447, "beta": 106.5}, "sites": [["Rb", "2e", 0.2346, 0.25, 0.2716], ["Ce", "2e", 0.6471, 0.25, 0.153], ["Sn", "2e", 0.1387, 0.25, 0.5597], ["Se", "2e", 0.1014, 0.25, 0.7804], ["Se", "2e", 0.5936, 0.25, 0.8884], ["Se", "2e", 0.6539, 0.25, 0.4181]], "relaxed_in": "r²SCAN+rVV10", "starting_structure": "a calculated one from the Alexandria database"}, "ground_state": {"method": "r²SCAN+rVV10", "program": "dft", "energy_above_hull_meV_per_atom": 44, "magnetic_order": "ferromagnetic", "kind_of_order_is_decided_in_this_method": false}, "notes_on_the_results": {"notes": ["Holes, whose edge lies at a point near k = (0.5, 0.42, −0.5): 22.4 mₑ along b, 510 along [101] and 4900 at 15° from [10−1], with a harmonic mean of 64. Their density-of-states mass, that of one band with both spins which would hold as many carriers as all their valleys do, is 17.9 mₑ. At the edge's own wavevector, the next band of its spin lies 0.02 eV lower. Among the states within 0.1 eV of the edge, that vertical distance falls to zero. The other spin's edge lies about 0.82 eV lower.", "HSE06 puts the valence top at Γ, so the holes' masses may differ from these.", "The gap of these bands, 0.42 eV, is well under HSE06's, 1.55, so a light band's mass is probably too light.", "The conduction band may be cerium's 4f, which r²SCAN misplaces.", "The remaining notes are on the crystal's structure and ground state.", "The magnetic order is undecided, since the lowest states are too close to rank with confidence."]}, "run_times": {"this_property": ["r²SCAN+rVV10 single point with band energies, 7 runs (12 atoms, 108 k-points, spin-polarised): from 2.3 min (bands at 39 k-points) to 5.4 min (bands at 1 k-point) on 16 vCPUs (Intel Xeon), summing to 28 min.", "BoltzTraP2, band interpolation and Boltzmann transport (12 atoms, 4 bands, 647 irreducible k-points): 17 s on 4 vCPUs (AMD EPYC).", "Together these used 7.6 vCPU-hours."]}}